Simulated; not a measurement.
{"formula": "SrCa2WN4", "space_group": "Pbca", "property": "spin–orbit splittings at the band edges", "method": {"name": "r²SCAN with spin–orbit coupling", "program": "dft", "known_error": "In our tests on 11 semiconductors with no atom heavier than tellurium, r²SCAN's split-off energies were typically 5% under the measured ones (in Carrier and Wei, arXiv:cond-mat/0403409), while its gaps are usually too narrow, and its spin splittings have had only one test against measurement (Sakano et al., arXiv:1205.3005)."}, "notes": ["The bands, and so the gap, were made self-consistent with spin–orbit coupling, with no atom moved.", "The crystal has an inversion, which with time reversal keeps every level twofold, so no band's spins are split.", "Coordinates of k are in the reciprocal axes of the conventional cell.", "The remaining notes are on the crystal's structure and ground state.", "The gap in r²SCAN is typically 20 to 30% too narrow, by our tests."], "structure": {"cell": {"a": 9.284, "b": 11.32, "c": 10.15}, "sites": [["Sr", "8c", 0.1881, 0.118, 0.2221], ["Ca", "8c", 0.0284, 0.1018, 0.6216], ["Ca", "8c", 0.1322, 0.6395, 0.533], ["W", "8c", 0.1913, 0.1118, 0.8983], ["N", "8c", 0.0535, 0.0042, 0.8385], ["N", "8c", 0.1056, 0.2309, -0.0014], ["N", "8c", 0.1829, 0.5268, 0.0063], ["N", "8c", 0.2068, 0.6738, 0.7566]], "relaxed_in": "r²SCAN", "starting_structure": "a measured one from the Crystallography Open Database"}, "values": {"r²SCAN_gap_without_the_coupling_eV": 3.03, "r²SCAN_gap_with_the_coupling_eV": 3.02, "valence_top_at": "near k = (0.17, 0, 0.17)", "conduction_bottom_at": "near k = (0, 0.42, 0)", "valence_spin_splitting_meV": 0, "valence_spin_splitting_coefficient_α_eV_Å": 0, "conduction_spin_splitting_meV": 0, "conduction_spin_splitting_coefficient_α_eV_Å": 0}, "ground_state": {"method": "r²SCAN", "program": "dft", "energy_above_hull_meV_per_atom": 0, "magnetic_order": "none"}, "notes_on_the_results": {"notes": ["Without the coupling, neither edge is a threefold level that lies clear of the other bands, so no split-off energy is given."]}, "run_times": {"this_property": ["r²SCAN+SOC single point with band energies (64 atoms, 12 k-points, with a search for the band edges over many further k-points): 3.6 min on 16 vCPUs (AMD EPYC)."]}}